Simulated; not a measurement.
{"formula": "CuTa2O6", "space_group": "P-1", "property": "band gap and magnetic moments under pressure", "method": {"name": "r²SCAN, from cells of slightly less and more volume with the shape and atoms relaxed, at 0 K", "program": "dft", "known_error": "In our tests of r²SCAN on nine mostly stiff crystals without moments, the gap's dE/d ln V was on average 1.0 eV from the measured one and its dE/dP 7 meV per GPa, though a soft crystal's error per GPa can be many times that, and those tests say nothing of a magnet's slopes."}, "notes": ["The slopes leave out spin–orbit coupling, which can change them.", "The remaining notes are on the crystal's structure and ground state.", "r²SCAN can choose the wrong magnetic order, or give one to a crystal that really has none."], "caution": "Some of these results are doubtful; see the notes after them.", "values": {"gap_slope_with_pressure_meV_per_GPa": null, "gap_slope_with_log_volume_eV": null, "least_direct_gap_slope_with_log_volume_eV": -0.28, "log_moment_slope_with_log_volume": -0.03, "hydrostatic_bulk_modulus_GPa": 96.3}, "structure": {"cell": {"a": 3.85, "b": 5.157, "c": 6.447, "alpha": 67.7, "beta": 79.51, "gamma": 71}, "sites": [["Cu", "1a", 0, 0, 0], ["Ta", "2i", 0.1672, 0.2759, 0.3627], ["O", "2i", 0.0128, 0.6831, 0.2949], ["O", "2i", 0.241, 0.2029, 0.1032], ["O", "2i", 0.3141, 0.8219, 0.5727]], "relaxed_in": "r²SCAN", "starting_structure": "a calculated one from the Open Quantum Materials Database"}, "ground_state": {"method": "r²SCAN", "program": "dft", "energy_above_hull_meV_per_atom": 62, "band_gap_eV": 1.67, "band_gap_with_spin_orbit_eV": 1.66, "magnetic_order": "antiferromagnetic"}, "notes_on_the_results": {"notes": ["With 2% less and more volume (steps of 0.02 in ln V), and the shape and atoms relaxed, in the same magnetic order, the pressure changes by +2.01 and −1.85 GPa, which is a bulk modulus of 96.3 GPa. Each 1% of volume changes a by 0.26%, b by 0.22% and c by 0.35%, and the angles too.", "The r²SCAN gap changes by −13 meV when squeezed and by +2 meV when stretched. Those make no single slope. The squeezed side alone gives a dE/d ln V of 0.63 eV and the stretched side 0.11, and neither counts as a result.", "The least direct gap changes by +2 meV when squeezed and by −9 meV when stretched, so its dE/d ln V is −0.28 eV and its dE/dP is 2.9 meV per GPa. The two sides differ, so that slope is rough.", "The integral of the spin density's size, which is 0.12 μB per atom, changes by −0.02% when squeezed and by −0.13% when stretched, so d ln m/d ln V is −0.03.", "A slope of under 1 eV in the volume is within the method's error, so even its sign is unsure.", "The remaining notes are on the crystal's structure and ground state.", "Another structure of this formula, one from OQMD in space group Pmmm, lies 60 meV per atom below the crystal.", "Another structure of this formula, one from the Materials Project in space group P4_2/mnm, lies 22 meV per atom below the crystal.", "A non-collinear magnetic order, of which none was calculated, is likely to be lower.", "Without a U, the gap in r²SCAN of a compound with moments on an open d shell can be several times too narrow."]}, "run_times": {"this_property": ["r²SCAN relaxation in a fixed cell, 9 runs (18 atoms, 196 k-points, spin-polarised): from 30 s (3 steps) to 49 s (5 steps) on 16 vCPUs, summing to 6.2 min.", "r²SCAN single point with band energies, 3 runs (18 atoms, 196 k-points, spin-polarised): from 20 s (bands at 72 k-points) to 25 s (bands at 68 k-points) on 16 vCPUs (AMD EPYC), summing to 69 s.", "Together these used 2.0 vCPU-hours."]}}